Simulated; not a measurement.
{"formula": "Cs3DyF6", "space_group": "C2/m", "property": "refractive index and optical absorption", "method": {"name": "r²SCAN by independent particles, moved to HSE06's gap, without excitons, local fields, phonons or spin–orbit coupling", "program": "our DFT code", "known_error": "We have no test with 4f electrons held in the core, and in our tests on 54 other crystals with direct gaps over 1.2 eV, it missed the refractive index measured below the gap by 3% on average."}, "notes": ["The 4f electrons of Dy are held in the core, so every transition from or to them is missing, and the real crystal can absorb light below these onsets.", "The onsets rest on HSE06's gap, which is too narrow in such halides, and leave out excitons, which lower a real edge and so take back part of that error. In our tests on five, that gap lay from 1.5 eV under the measured edge of absorption to 0.3 above it.", "The remaining notes are on the crystal's structure and ground state.", "Dy is calculated as trivalent, with its 4f electrons held in the core, so their moment and levels are left out. Its PAW file is pslibrary's, regenerated with an added f projector that was set by agreement with VASP.", "The gap in r²SCAN is usually too narrow, but the 4f levels that are left out, above all Pr's and Tb's, can really lie inside a wide gap, and make the real one narrower still."], "structure": {"cell": {"a": 11.792, "b": 6.837, "c": 7.087, "beta": 123.67}, "sites": [["Cs", "2a", 0, 0, 0], ["Cs", "4i", 0.2442, 0, 0.7321], ["Dy", "2d", 0, 0.5, 0.5], ["F", "4i", 0.2948, 0, 0.1935], ["F", "8j", 0.0614, 0.2766, 0.3551]], "relaxed_in": "r²SCAN", "starting_structure": "a calculated one from the Alexandria database"}, "values": {"refractive_index_at_long_wavelengths": 1.48, "electronic_permittivity": 2.18, "refractive_index_at_589_nm": 1.48, "birefringence_at_long_wavelengths": 0.001, "birefringence_at_589_nm": 0.001, "abbe_number": 83, "onset_of_direct_absorption_at_1_per_μm_eV": 8.33, "onset_above_band_gap_eV": 0.21, "onset_of_direct_absorption_at_10_per_μm_eV": 9.45, "direct_absorption_at_589_nm_per_μm": 0, "efficiency_of_an_ideal_solar_cell_0.5_μm_thick_by_direct_absorption_percent": 0.0}, "ground_state": {"method": "r²SCAN", "program": "our DFT code", "energy_above_hull_meV_per_atom": 0, "magnetic_order_without_4f_moments": "none"}, "notes_on_the_results": {"notes": ["Every transition is moved up by 1.19 eV, which makes the least direct gap 8.20 eV, as in HSE06. The band gap in HSE06 is 8.12 eV, and without phonons nothing is absorbed between the two.", "The transition across r²SCAN's least direct gap, at Γ, is weak: its Kane energy 2|p|²/m is 0.58 eV, as a mean over polarisations. The first transition at that point whose mean Kane energy is 1 eV or more lies 0.09 eV higher.", "Some polarisation reaches 1 per μm at 8.26 eV, and at 8.36 eV all of them do, a spread of 0.10 eV. The first polarisation lies at 61° from a and the last at 26° from a, 88° apart.", "Up to 15 eV, the mean ε₂, smoothed by 0.1 eV, has a peak of 3.0 at 11.0 eV."]}, "run_times": {"this_property": ["Our DFT code, HSE06 single point with band energies (10 atoms, 3×3×3 k-mesh, bands at 6 k-points): 61 s on 16 vCPUs (Intel Xeon).", "Our DFT code, r²SCAN single point with independent-particle optics (10 atoms, 4×4×4 k-mesh, 97 bands, k·p interpolation between the k-points): 47 s on 4 vCPUs (Intel Xeon).", "Our DFT code, r²SCAN single point with independent-particle optics (10 atoms, 4×4×4 k-mesh, 1 k-point for the optics, 37 empty bands): 25 s on 4 vCPUs (Intel Xeon).", "Together these used 21 vCPU-minutes."]}}